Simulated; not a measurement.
{"formula": "Co5Sn7", "space_group": "I4mm", "property": "Bader charges", "method": {"name": "r²SCAN, with Bader's analysis of the density", "program": "our DFT code", "known_error": "In our tests on over 100 crystals, our DFT code's and VASP's mean charges of an element differed by 0.01 e in the median, and by about 0.3 e at most, in perchlorates, where our DFT code's match a calculation with all the electrons."}, "notes": ["Sites are numbered by element in the order of the structure's list, and are given only where an element's atoms differ by 0.05 e or more.", "A Bader charge is not an oxidation state: in a salt it's usually smaller, and in an alloy it also counts how the atoms share the space.", "Our own script averages the atoms' charges, and gives any maximum of the density on a bond between two like atoms of a non-metal or metalloid to those atoms.", "Electrons between the atoms, as in an electride, count as an atom's unless the density has a maximum there.", "The values leave out spin–orbit coupling.", "The remaining notes are on the crystal's structure and ground state.", "r²SCAN puts the magnetic metals Cr, Fe and Co too low in energy beside many of their compounds, so one that has been made can seem unstable, most of all where that element is among its competing phases. r²SCAN puts grey tin, the reference for Sn, about 0.1 eV per atom too far below white tin, the metal (against the real difference in Mehl et al., arXiv:2010.07168). So a metal's formation energy can be about 0.1 eV too high for each Sn atom, as our fit to measured intermetallics also finds, with a wide scatter. That changes its energy above the hull only where elemental Sn is a competing phase.", "r²SCAN can give a metal moments that are too large, or that the real one lacks, and can choose the wrong order."], "values": {"mean_charges_e": {"Co": -0.35, "Sn": 0.25}, "charges_of_unlike_sites_e": {"Co1": -0.44, "Co2": -0.33, "Sn1": 0.25, "Sn2": 0.2, "Sn3": 0.27}, "mean_basin_volumes_Å3": {"Co": 13.6, "Sn": 20.6}}, "structure": {"cell": {"a": 8.245, "c": 6.248}, "sites": [["Co", "2a", 0, 0, 0], ["Co", "8d", 0.2335, 0, 0.3111], ["Sn", "2a", 0, 0, 0.5974], ["Sn", "4b", 0, 0.5, 0.0859], ["Sn", "8c", 0.2142, 0.2142, 0.986]], "relaxed_in": "r²SCAN", "starting_structure": "a calculated one from the Alexandria database"}, "ground_state": {"method": "r²SCAN", "program": "our DFT code", "energy_above_hull_meV_per_atom": 80, "magnetic_order": "antiferromagnetic"}, "run_times": {"this_property": ["Our DFT code, r²SCAN single point with Bader charges (24 atoms, 256 k-points, spin-polarised): 2.1 min on 16 vCPUs (AMD EPYC)."]}}